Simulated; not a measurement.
{"formula": "Ru5GaAl4", "space_group": "P4/mmm", "property": "relaxed structure and formation energy", "method": {"name": "r²SCAN", "program": "dft", "known_error": "On alloys and other crystals with few anions or none in our tests, it missed measured formation enthalpies by 0.05 eV per atom and volumes by 1.5% on average. Its competing phases and elements may have used one too. Put on one zero, their energies agreed within 0.13 meV per atom in nine of ten, but about one magnetic run in fifty ended in another state."}, "notes": ["A learned potential took the relaxation's first steps, and DFT finished it. No distortion of lower symmetry was looked for, except any that an order of spins or orbitals brings, so the crystal may be unstable against one.", "The hull is built from a list of measured and predicted phases of these elements, in the same method. Most of those were relaxed by a learned potential and then loosely by DFT, which in a few left the potential's cell as it was.", "In our tests the cohesive energies of 22 transition metals missed by 0.4 eV per atom on average, and a compound carries its elements' errors in proportion.", "The states at the Fermi level are averaged over about 0.1 eV.", "A label such as Ru1 counts that element's sites, in the structure's order.", "The formation energy is relative to hcp Ru, α-Ga and fcc Al.", "Our list of phases has no other structure of this formula, so none was compared."], "structure": {"cell": {"a": 2.986, "c": 14.923}, "sites": [["Ru", "1a", 0, 0, 0], ["Ru", "2g", 0, 0, 0.1995], ["Ru", "2g", 0, 0, 0.3998], ["Ga", "1d", 0.5, 0.5, 0.5], ["Al", "2h", 0.5, 0.5, 0.0997], ["Al", "2h", 0.5, 0.5, 0.2989]], "relaxed_in": "r²SCAN", "before_relaxation": {"source": "a calculated one from the Open Quantum Materials Database", "space_group": "P4/mmm", "cell": {"a": 3.01, "c": 15.053}, "sites": [["Ru", "1a", 0, 0, 0], ["Ru", "2g", 0, 0, 0.1992], ["Ru", "2g", 0, 0, 0.3994], ["Ga", "1d", 0.5, 0.5, 0.5], ["Al", "2h", 0.5, 0.5, 0.0996], ["Al", "2h", 0.5, 0.5, 0.2983]]}}, "values": {"formation_energy_eV_per_atom": -0.637, "energy_above_hull_meV_per_atom": 2, "cohesive_energy_eV_per_atom": 5.51, "band_gap_eV": 0.0, "states_at_fermi_level_per_eV_per_atom": 0.78, "unenhanced_sommerfeld_coefficient_mJ_per_K2_per_mol_of_atoms": 1.84, "density_g_per_cm3": 8.52, "volume_Å3_per_atom": 13.3, "magnetic_order": "none", "dimensions_of_bonding": 3, "is_polar": false, "nearest_neighbours_Å": {"Ru–Al": 2.58, "Ru–Ga": 2.59}, "neighbours": {"Ru1": "8 Al at 2.58 Å and 6 Ru (2 at 2.98 and 4 at 2.99 Å)", "Ru2": "8 Al at 2.58 Å and 6 Ru (1 at 2.98 and 5 at 2.99 Å)", "Ru3": "4 Ga at 2.59 Å, 4 Al at 2.59 Å and 6 Ru at 2.99 Å", "Ga": "8 Ru at 2.59 Å, 4 Ga at 2.99 Å and 2 Al at 3.00 Å", "Al1": "8 Ru at 2.58 Å and 6 Al (1 at 2.97, 1 at 2.98 and 4 at 2.99 Å)", "Al2": "8 Ru (4 at 2.58 and 4 at 2.59 Å), 5 Al (1 at 2.97 and 4 at 2.99 Å) and 1 Ga at 3.00 Å"}, "lowest_mixture_of_other_formulas": [{"formula": "Ru6GaAl5", "space_group": "Immm", "share_of_atoms": 0.8, "formation_energy_eV_per_atom": -0.651, "structure_is_from": "Alexandria"}, {"formula": "Ru3GaAl2", "space_group": "Cmmm", "share_of_atoms": 0.2, "formation_energy_eV_per_atom": -0.59, "structure_is_from": "Alexandria"}], "energy_above_that_mixture_meV_per_atom": 2}, "notes_on_the_results": {"notes": ["The relaxed crystal is itself among the listed phases, one from OQMD.", "No lower state came from starting with parallel or opposed spins."]}, "run_times": {"relaxation_and_ground_state": ["The learned potential PET-MAD, first guess at the structure, which DFT may not use (10 atoms): 13 s on 4 vCPUs (AMD EPYC).", "r²SCAN single point, 13 runs (10 atoms): from 7 s (288 k-points, light settings) to 25 s (288 k-points, spin-polarised, light settings) on 4 vCPUs (AMD EPYC), summing to 3.2 min.", "r²SCAN single point, 4 runs (20 atoms, 144 k-points, spin-polarised, light settings): 7 to 12 s each on 16 vCPUs (AMD EPYC), summing to 36 s.", "r²SCAN relaxation, 2 runs (10 atoms): 5 s (324 k-points, 6 steps) and 10 s (676 k-points, 4 steps) on 16 vCPUs (AMD EPYC).", "r²SCAN single point with band energies (10 atoms, 324 k-points, bands at 169 k-points): 10 s on 16 vCPUs (AMD EPYC).", "Together these used 30 vCPU-minutes."]}}